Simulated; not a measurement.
{"formula": "Zn4BeS5", "space_group": "I-4m2", "property": "thermal expansion", "method": {"name": "the quasi-harmonic approximation to first order (Grüneisen's relation), by finite displacements in r²SCAN", "program": "The DFT code for the forces and stresses, with our own scripts for the phonons and their sums", "known_error": "In our test of r²SCAN on 31 insulators without moments, mostly simple and all bonded in three dimensions, the mean coefficient near 300 K was typically 9% from the measured one, and nine in ten were within 20%, while the seven whose axes were compared, all uniaxial, were typically 1 × 10⁻⁶/K off along an axis and 4 at worst, which a crystal that expands more may exceed."}, "notes": ["The phonons are frozen waves at 2 special wavevectors, in supercells of up to 40 atoms, with the crystal pulled and pushed by up to 0.8%.", "The modes and the stiffness are kept as at 0 K, so above 300 K a real crystal's coefficient usually rises further than these do.", "The full quasi-harmonic approximation, which lets the crystal soften as it swells, tends to overshoot in insulators. Here it takes each frequency as a straight line in the strain, which raised its value by 1 to 8% in our test on seven cubic crystals.", "Left out are defects, melting and other changes of phase, and any anharmonicity beyond the modes' shift with strain.", "A mean coefficient is over the directions, and at one temperature unless a range is named. The bulk moduli are Reuss's bound. Those at 0 and 300 K are the static lattice's at those temperatures' volumes, so they have only the softening that comes from swelling. The modes are grouped by frequency, and their Grüneisen parameters are weighted by heat capacity. Those, the thermal pressures and any compliances are at the volume of 0 K with zero-point motion, and the mean coefficient is the thermal pressure over three times the modulus there.", "The remaining notes are on the crystal's structure and ground state.", "The gap in r²SCAN is typically 20 to 30% too narrow, by our tests."], "caution": "Some of these results are doubtful; see the notes after them.", "values": {"mean_linear_expansion_at_300_K_1e-6_per_K": 7.2, "expansion_by_axis_at_300_K_1e-6_per_K": {"a": 7.1, "b": 7.1, "c": 7.3}, "thermal_pressure_by_axis_at_300_K_MPa_per_K": {"a": 1.7, "b": 1.7, "c": 1.8}, "compliances_at_0_K_per_TPa": {"S11 + S12": 9.46, "S13": -5.17, "S33": 14.2}, "mean_linear_expansion_by_temperature_1e-6_per_K": {"100 K": null, "200 K": 5.7, "300 K": 7.2, "400 K": 7.8, "500 K": 8.2, "700 K": 8.5, "1000 K": 8.7, "1300 K": 8.7}, "mean_linear_expansion_from_300_to_1000_K_1e-6_per_K": 8.3, "fully_quasi_harmonic_expansion_at_300_K_1e-6_per_K": 7.4, "mean_gruneisen_parameter_at_300_K": 0.88, "mean_frequency_by_third_of_the_modes_cm-1": {"lowest": 101, "middle": 259, "highest": 371}, "gruneisen_parameter_by_third_of_the_modes": {"lowest": 0.0, "middle": 1.3, "highest": 1.5}, "part_of_mean_expansion_by_third_of_the_modes_1e-6_per_K": {"lowest": -0.1, "middle": 3.6, "highest": 3.6}, "thermal_pressure_at_300_K_MPa_per_K": 1.7, "zero_point_swelling_percent_of_volume": 0.63, "volume_at_300_K_Å3_per_atom": 18.66, "density_at_300_K_g_per_cm3": 3.83, "static_bulk_modulus_GPa": 82, "bulk_modulus_at_0_K_GPa": 80, "bulk_modulus_at_300_K_GPa": 79, "heat_capacity_at_constant_pressure_at_300_K_J_per_K_mol_atoms": 22.0, "specific_heat_at_300_K_J_per_g_K": 0.51}, "structure": {"cell": {"a": 3.726, "c": 26.626}, "sites": [["Zn", "4e", 0, 0, 0.1981], ["Zn", "4e", 0, 0, 0.4057], ["Be", "2a", 0, 0, 0], ["S", "2c", 0, 0.5, 0.25], ["S", "4f", 0, 0.5, 0.042], ["S", "4f", 0, 0.5, 0.6462]], "relaxed_in": "r²SCAN", "starting_structure": "a calculated one, made by putting other elements into a structure from the Materials Project or the Crystallography Open Database and relaxing it with the learned potential PET-OMat"}, "ground_state": {"method": "r²SCAN", "program": "dft", "energy_above_hull_meV_per_atom": 22, "magnetic_order": "none"}, "notes_on_the_results": {"notes": ["As a check, a set that samples the zone more coarsely (2 special wavevectors, in supercells of up to 20 atoms) gives a mean coefficient of 6.8 × 10⁻⁶/K and a mean Grüneisen parameter of 0.84. Along an axis the two sets' coefficients differ by up to 0.7 × 10⁻⁶/K. Both sets were chosen by the learned potentials PET-OMAD and PET-MAD, which give 7.3 and 6.8 × 10⁻⁶/K for the mean coefficient, on structures that the potentials relaxed and DFT didn't.", "At 100 K these wavevectors give a mean coefficient of 2.0 × 10⁻⁶/K, which may be far off and isn't counted as a result, since they stand poorly for the lowest modes.", "In the coarser set of wavevectors, the Grüneisen parameters of the groups of modes differ by up to 0.12, and their mean frequencies by up to 7%.", "Modes with a negative Grüneisen parameter cancel 8% of what the rest adds to the mean coefficient. In the coarser set that share is 12%.", "In DFT the crystal passes our test of stability at the wavevectors that give these numbers, near the volume that zero-point motion gives it. It is stable throughout the zone in the learned potentials PET-OMAD, PET-MAD and PET-OMat, on structures that the potentials relaxed and DFT didn't.", "A separate calculation of its harmonic spectrum, by frozen waves, found no imaginary mode at its own wavevectors."]}, "run_times": {"this_property": ["The learned potential PET-OMAD, relaxation, and quasi-harmonic phonons in supercells (10-atom unit cell): 58 s on 4 vCPUs (AMD EPYC).", "The learned potential PET-MAD, relaxation, and quasi-harmonic phonons in supercells (10-atom unit cell): 83 s on 4 vCPUs (AMD EPYC).", "The learned potential PET-OMat, relaxation, and quasi-harmonic phonons in supercells (10-atom unit cell): 59 s on 4 vCPUs (AMD EPYC).", "r²SCAN single point, 50 runs: from 19 s (10 atoms, 144 k-points) to 1.9 min (20 atoms, 40 k-points) on 4 vCPUs (AMD EPYC), summing to 55 min.", "r²SCAN single point, 280 runs: from 17 s (20 atoms, 42 k-points) to 2.2 min (40 atoms, 24 k-points) on 16 vCPUs, summing to 4.0 h.", "Together these used 67 vCPU-hours."]}}